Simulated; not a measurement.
{"formula": "Rb3Nb(O2)4", "space_group": "I-42m", "property": "refractive index and optical absorption", "method": {"name": "r²SCAN by independent particles, moved to HSE06's gap, without excitons, local fields, phonons or spin–orbit coupling", "program": "dft", "known_error": "In our tests on 54 crystals with direct gaps over 1.2 eV, it missed the refractive index measured below the gap by 3% on average, while Abbe numbers were about a quarter too high, and absorption near the edge was often only half the measured."}, "notes": ["The onsets share the error of HSE06's gap. In our tests on 35 oxides of early transition metals to which it gave over 4 eV, HSE06's gap was always wider than the measured one, mostly an edge of absorption, by 1.0 eV on average.", "Coordinates of k are in the reciprocal axes of the conventional cell.", "The remaining notes are on the crystal's structure and ground state.", "In a wide-gap oxide of Ti, V, Nb, Ta, Mo or W, the gap in r²SCAN is typically 0 to 15% below the measured edge of absorption, by our tests."], "structure": {"cell": {"a": 7.1, "c": 7.961}, "sites": [["Rb", "2a", 0, 0, 0], ["Rb", "4d", 0, 0.5, 0.25], ["Nb", "2b", 0, 0, 0.5], ["O", "8i", 0.1353, 0.1353, 0.3149], ["O", "8i", 0.2045, 0.2045, 0.4795]], "relaxed_in": "r²SCAN", "starting_structure": "a calculated one from the Materials Project"}, "values": {"refractive_index_at_long_wavelengths": 1.7, "electronic_permittivity": 2.88, "refractive_index_at_589_nm": 1.72, "refractive_index_at_589_nm_by_polarisation": {"across c": 1.69, "along c": 1.77}, "birefringence_at_long_wavelengths": 0.076, "birefringence_at_589_nm": 0.076, "abbe_number": 47, "onset_of_direct_absorption_at_1_per_μm_eV": 4.88, "onset_above_band_gap_eV": 0.23, "onset_of_direct_absorption_at_10_per_μm_eV": 5.19, "direct_absorption_at_589_nm_per_μm": 0, "efficiency_of_an_ideal_solar_cell_0.5_μm_thick_by_direct_absorption_percent": 0.0}, "ground_state": {"method": "r²SCAN", "program": "dft", "energy_above_hull_meV_per_atom": 79, "magnetic_order": "none"}, "notes_on_the_results": {"notes": ["Every transition is moved up by 1.33 eV, which makes the least direct gap 4.81 eV, as in HSE06. The band gap in HSE06 is 4.65 eV, and without phonons nothing is absorbed between the two.", "The transition across r²SCAN's least direct gap, at the zone-boundary point k = (0, 0, 1), is weak: its Kane energy 2|p|²/m is 0.07 eV, as a mean over polarisations (0.00 across c and 0.20 along c). That is summed over the 2 transitions within about 0.03 eV of the lowest. The first transition at that point whose mean Kane energy is 1 eV or more lies 3.05 eV higher.", "Some polarisation reaches 1 per μm at 4.82 eV, and at 4.95 eV all of them do, a spread of 0.14 eV. By axis, it is first reached at 4.95 eV across c and 4.82 eV along c.", "Up to 12 eV, the mean ε₂, smoothed, has 7 peaks, of which the lowest in energy and the most prominent are 0.54 at 5.2 eV, 5.3 at 9.0 eV, 3.6 at 10.6 eV and 6.6 at 11.3 eV."]}, "run_times": {"this_property": ["HSE06 single point with band energies (12 atoms, 3×3×3 k-mesh, bands at 4 k-points): 18 s on 16 vCPUs (AMD EPYC).", "r²SCAN single point with independent-particle optics, 2 runs (12 atoms, 5×5×5 k-mesh): 16 s (1 k-point for the optics, 26 empty bands) and 2.4 min (47 empty bands) on 4 vCPUs.", "Together these used 15 vCPU-minutes."]}}